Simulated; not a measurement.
{"formula": "La5FeRe3O16", "space_group": "P-1", "property": "electric field gradients and quadrupole couplings", "method": {"name": "r²SCAN+U (U = 2.5 eV on Fe)", "program": "dft", "known_error": "In our tests on 74 crystals, none a known magnet or with a U, 83 quadrupole couplings lay typically 10% from the measured ones, but small ones can be far off, and in four salts with nearly degenerate d orbitals Fe's Mössbauer splittings were mostly 1.6 to 3 times too large."}, "notes": ["The gradients are for atoms at rest. Vzz is the tensor's principal value of largest size. A coupling is the size of eQVzz/h, for the isotope's tabulated quadrupole moment Q (Stone, IAEA, INDC(NDS)-0833, 2021). A site's number counts its element's sites in the structure's order. The gradients are calculated with harder PAW data than usual, which can change the gradients at elements other than Re by about a tenth.", "Spin–orbit coupling is left out, which can move the gradients at and beside Re. In our tests it moved some heavy elements' by next to nothing, and Bi's in Bi₂Se₃ by over half.", "The gradients are those of the magnetic state, whose order, uneven filling of the orbitals or slight distortion can give a site a gradient or an asymmetry that the structure's symmetry forbids. Where it makes a site's atoms differ, the largest is given. An NQR line leaves out the hyperfine field of that order, which would split it.", "The remaining notes are on the crystal's structure and ground state.", "The magnetic orders were compared without spin–orbit coupling, which is strong on Re, and can change which is lowest.", "r²SCAN+U can choose the wrong magnetic order, or give one to a crystal that really has none."], "caution": "Some of these results are doubtful; see the notes after them.", "values": {"sites": {"La1": {"Vzz_1e21_V_per_m2": 13.2, "asymmetry": 0.67, "isotope": "139La", "quadrupole_coupling_size_MHz": 65.8, "highest_NQR_line_MHz": 13.4}, "La2": {"Vzz_1e21_V_per_m2": -11.2, "asymmetry": 0.76, "isotope": "139La", "quadrupole_coupling_size_MHz": 55.7, "highest_NQR_line_MHz": 11.2}, "La3": {"Vzz_1e21_V_per_m2": -17.7, "asymmetry": 0.02, "isotope": "139La", "quadrupole_coupling_size_MHz": 88.2, "highest_NQR_line_MHz": 18.9}, "Fe": {"Vzz_1e21_V_per_m2": 16.0, "asymmetry": 0.12}, "Re1": {"Vzz_1e21_V_per_m2": 12.5, "asymmetry": 0.81, "Vzz_axis": "at 79° to its shortest bond (to O)", "isotope": "187Re", "quadrupole_coupling_size_MHz": 586, "highest_NQR_line_MHz": 160}, "Re2": {"Vzz_1e21_V_per_m2": 29.5, "asymmetry": 0.3, "Vzz_axis": "at 81° to its shortest bond (to O)", "isotope": "187Re", "quadrupole_coupling_size_MHz": 1384, "highest_NQR_line_MHz": 408}, "O1": {"Vzz_1e21_V_per_m2": -2.37, "asymmetry": 0.53, "isotope": "17O", "quadrupole_coupling_size_MHz": 1.46, "highest_NQR_line_MHz": 0.418}, "O2": {"Vzz_1e21_V_per_m2": 5.18, "asymmetry": 0.0, "isotope": "17O", "quadrupole_coupling_size_MHz": 3.21, "highest_NQR_line_MHz": 0.961}, "O3": {"Vzz_1e21_V_per_m2": 4.65, "asymmetry": 0.9, "isotope": "17O", "quadrupole_coupling_size_MHz": 2.88, "highest_NQR_line_MHz": 0.774}, "O4": {"Vzz_1e21_V_per_m2": -4.25, "asymmetry": 0.98, "isotope": "17O", "quadrupole_coupling_size_MHz": 2.63, "highest_NQR_line_MHz": 0.698}, "O5": {"Vzz_1e21_V_per_m2": 3.37, "asymmetry": 0.93, "isotope": "17O", "quadrupole_coupling_size_MHz": 2.09, "highest_NQR_line_MHz": 0.558}, "O6": {"Vzz_1e21_V_per_m2": 4.18, "asymmetry": 0.96, "isotope": "17O", "quadrupole_coupling_size_MHz": 2.59, "highest_NQR_line_MHz": 0.689}, "O7": {"Vzz_1e21_V_per_m2": -5.76, "asymmetry": 0.16, "isotope": "17O", "quadrupole_coupling_size_MHz": 3.56, "highest_NQR_line_MHz": 1.06}, "O8": {"Vzz_1e21_V_per_m2": 6.1, "asymmetry": 0.2, "isotope": "17O", "quadrupole_coupling_size_MHz": 3.78, "highest_NQR_line_MHz": 1.12}}}, "structure": {"cell": {"a": 5.638, "b": 5.635, "c": 10.271, "alpha": 93.43, "beta": 93.66, "gamma": 90.18}, "sites": [["La", "1a", 0, 0, 0], ["La", "2i", 0.0247, 0.5136, 0.698], ["La", "2i", 0.4959, 0.9677, 0.2946], ["Fe", "1h", 0.5, 0.5, 0.5], ["Re", "1b", 0, 0, 0.5], ["Re", "2i", 0.4446, 0.4449, 0.1037], ["O", "2i", 0.0738, 0.0725, 0.684], ["O", "2i", 0.1948, 0.6976, 0.5029], ["O", "2i", 0.2227, 0.2264, 0.1738], ["O", "2i", 0.2342, 0.7035, 0.1339], ["O", "2i", 0.283, 0.1798, 0.4646], ["O", "2i", 0.302, 0.7714, 0.8664], ["O", "2i", 0.306, 0.3099, 0.9359], ["O", "2i", 0.4539, 0.4546, 0.7032]], "relaxed_in": "r²SCAN+U (U = 2.5 eV on Fe)", "starting_structure": "a measured one from the Crystallography Open Database"}, "ground_state": {"method": "r²SCAN+U", "program": "dft", "energy_above_hull_meV_per_atom": 16, "magnetic_order": "ferrimagnetic", "kind_of_order_is_decided_in_this_method": false}, "notes_on_the_results": {"notes": ["By Löwdin's projections, Re1's d orbitals hold 4.83 electrons, and dxy + dx²−y² − (dxz + dyz)/2 − dz² is +0.24, with z along the axis of Vzz; Re2's d orbitals hold 4.87 electrons, and dxy + dx²−y² − (dxz + dyz)/2 − dz² is +0.31, with z along the axis of Vzz. These counts move charge from anions to cations, so they compare only between sites with like neighbours, and to about 0.03 electron. A positive imbalance makes Vzz more positive, but uneven p orbitals, which aren't counted, often outweigh it.", "Where the asymmetry is near 1, Vzz's sign and axis say little.", "The remaining notes are on the crystal's structure and ground state.", "The magnetic order is undecided, since the lowest states are too close to rank with confidence.", "The electrons with a U may settle in several states, and this is the lowest that a search found in this cell.", "The crystal has moments on Re, which has no U, and in our tests on such compounds the gap in r²SCAN+U was typically a third of HSE06's."]}, "run_times": {"this_property": ["r²SCAN+U single point with electric field gradients (25 atoms, 128 k-points, spin-polarised, 800 eV cutoff): 3.1 min on 16 vCPUs (AMD EPYC).", "r²SCAN+U single point (25 atoms, 128 k-points, spin-polarised): 2.1 min on 16 vCPUs (AMD EPYC).", "Together these used 84 vCPU-minutes."]}}